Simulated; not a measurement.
{"formula": "Bi2Ti2O7", "space_group": "C2/m", "property": "point defect", "of": {"defect": "Ti vacancy"}, "method": {"name": "HSE06 supercell at one k-point, with the atoms held where r²SCAN left them after a search in PBEsol, and corrected for its size", "program": "VASP 6.6.1, with our DFT code for the band gap and the permittivities, and pydefect 0.10.1 for the correction", "known_error": "This sort of defect wasn't checked systematically, but donors' levels deeper than 0.1 eV were 0.3 eV from measured ones on average, and anion vacancies' 0.5 eV."}, "notes": ["Charges from +4 to −4 were calculated, in a supercell of 66 atoms whose images lie 9.7 Å apart. There, at one mean-value k-point, away from Γ, VASP relaxed 53 defect structures with PBEsol, and then, with r²SCAN, the best at each charge that the defect held. A relaxation stops, often at its first step in the second functional, once it is predicted to gain under 4 meV more in the first or 8 meV in the second, and that gain is counted. One that runs out of steps may have up to 50 meV left. The size correction (after Kumagai and Oba) uses a static permittivity of 14 to 42 by axis.", "At a charge of −2 or above, the vacancy's holes can bond the anions around it in many ways. So further starting structures brought those anions together, or moved one towards the empty site. The most promising new structures, if any, were also relaxed in r²SCAN, and count where it finds them clearly lower. A still lower one isn't ruled out.", "Each charge's spin was chosen at a k-point that splits degenerate levels, and in PBEsol unless another came close there, so a higher one may be the true one. Only the nearest neighbours are listed, so longer bonds may be left out.", "In such a compound of Bi and Ti, HSE06's gap may be too wide as well as too narrow, and the levels' depths err with it.", "The remaining notes are on the crystal's structure and ground state.", "With spin–orbit coupling a gap in r²SCAN is usually too narrow, so it needn't be nearer the real one than the gap without."], "caution": "Some of these results are doubtful; see the notes after them.", "structure": {"cell": {"a": 7.598, "b": 8.203, "c": 5.18, "beta": 96.2}, "sites": [["Bi", "4g", 0, 0.2845, 0], ["Ti", "4i", 0.2391, 0, 0.4594], ["O", "2c", 0, 0, 0.5], ["O", "4i", 0.3922, 0, 0.7719], ["O", "8j", 0.2254, 0.3279, 0.7408]], "relaxed_in": "r²SCAN", "starting_structure": "a calculated one from the Alexandria database"}, "values": {"host_band_gap_eV": 3.86, "stable_charges": [3, 2, 0, -1, -4], "further_charges_may_be_stable": true, "transition_levels": [{"charges": "+3/+2", "above_valence_band_eV": 0.53, "below_conduction_band_eV": 3.33}, {"charges": "+2/0", "above_valence_band_eV": 0.77, "below_conduction_band_eV": 3.09}, {"charges": "0/-1", "above_valence_band_eV": 1.46, "below_conduction_band_eV": 2.39}, {"charges": "-1/-4", "above_valence_band_eV": 1.73, "below_conduction_band_eV": 2.13}]}, "ground_state": {"method": "r²SCAN", "program": "our DFT code", "energy_above_hull_meV_per_atom": 47, "magnetic_order": "none"}, "notes_on_the_results": {"notes": ["VASP then ran HSE06 on ten of the defect's structures and on the perfect cell, with the atoms held. Those are the states that were stable in r²SCAN or might become so, and the hybrid hasn't tested any other charge. The valence-band top is the perfect cell's highest level, moved by r²SCAN's step from its k-point to the true top, and the gap of 3.9 eV is HSE06's by our DFT code. These values leave out spin–orbit coupling, which narrows the ground state's gap by 0.32 eV.", "A hybrid can put a charge's structures and spins in another order than r²SCAN does, and tends to favour bonds between anions. So any other one that r²SCAN had relaxed was to be repeated too, if by r²SCAN's differences of energy it would come within 0.2 eV of being stable in HSE06, or within 0.8 eV where it has more such bonds than r²SCAN's choice. That added two runs, at a charge of +1 and 0. For the charge of +1, a state with one more such bond lies 0.08 eV below the first one that HSE06 ran, and takes its place. r²SCAN had put it 0.08 eV above its own choice.", "As the Fermi level rises through the gap, the defect's charge goes from +3 to +2, then 0, then −1, then −4. (+3/+2) lies 0.53 eV above the valence-band top and 3.33 eV below the conduction-band bottom. (+2/0) lies 0.77 eV above the valence-band top and 3.09 eV below the conduction-band bottom. It takes more than one electron at once (negative U), and there the charge +1 lies 0.21 eV higher. (0/−1) lies 1.46 eV above the valence-band top and 2.39 eV below the conduction-band bottom. (−1/−4) lies 1.73 eV above the valence-band top and 2.13 eV below the conduction-band bottom. It takes more than one electron at once (negative U), and there the charge −2 lies 0.01 eV higher and −3 lies 0.65 eV higher.", "At a charge of −4, one O atom nearby moves 1.3 Å away from the site, and then has 1 Ti at 1.96 Å and 2 Bi at 2.27 to 2.34 Å, while 2 other O atoms move 0.7 to 1.2 Å. At a charge of −1, with one unpaired electron and 96% of the atoms' spin on two O, its 4 nearest O (at first 1.79 to 1.89 Å away) move by up to 0.4 Å outwards and 0.3 Å inwards, and two O have formed a bond of 1.32 Å. At a charge of 0, with two unpaired electrons and 94% of the atoms' spin on two O, its 4 nearest O (at first 1.79 to 1.89 Å away) move by up to 0.4 Å outwards and 0.7 Å inwards, and two O have formed a bond of 1.23 Å. At a charge of +2, one O atom nearby moves 3.1 Å, into the empty site, and then has 2 O at 1.41 to 1.60 Å, while one other O atom moves 2.1 Å towards the site, and 4 atoms have between them formed 2 O–O bonds of 1.36 to 1.41 Å. At a charge of +3, with one unpaired electron and 87% of the atoms' spin on two O, one O atom nearby moves 3.0 Å, into the empty site, and then has 1 O at 1.30 Å, while one other O atom moves 2.0 Å towards the site, and 4 atoms have between them formed 2 O–O bonds of 1.30 Å.", "At a charge of +3, HSE06 leaves a force of 1.4 eV/Å, net of any in the perfect cell, on an atom, so that state might gain up to some tenths of an eV by relaxing.", "Where this defect's charge is +4, +3, +2 or +1, an atom has left its site, or a carrier lies some way off, so the defect has no clear centre. The size correction's point charge is then put at whichever of several places, among the defect's parts, makes the correction largest. One point charge describes so extended a defect only roughly, so those energies and their levels are less sure.", "The remaining notes are on the crystal's structure and ground state.", "Another structure of this formula, one from the Materials Project in space group Pna2_1, lies 29 meV per atom below the crystal.", "Without spin–orbit coupling, a wide gap in r²SCAN of an oxide of Bi is typically within about 10% of the measured edge of absorption."]}, "run_times": {"this_property": ["Our DFT code, r²SCAN single point (11 atoms, 54 k-points): 7 s on 4 vCPUs (AMD EPYC).", "Our DFT code, HSE06 single point with band energies (11 atoms, 36 k-points, bands at 4 k-points): 45 s on 16 vCPUs (AMD EPYC).", "Our DFT code, r²SCAN single point with band energies (11 atoms, 128 k-points, bands at 4 k-points): 8 s on 4 vCPUs (AMD EPYC).", "Our DFT code, r²SCAN DFPT Γ-point phonons, permittivity and Born charges with their ground state (11 atoms, 54 k-points, further k-points of its own for the field's response): 20 s on 16 vCPUs (AMD EPYC).", "pydefect, finite-size charge corrections, 64 runs: 2 to 6 s each on 4 vCPUs, summing to 2.7 min.", "Its runs, timed or not, include those on the perfect crystal, and the semilocal search for the defect's structures."]}}